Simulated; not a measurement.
{"formula": "Sr2MgUS5", "space_group": "Cmc2_1", "property": "band gap", "method": {"name": "HSE06, without phonons or spin–orbit coupling", "program": "dft", "known_error": "We have no test on such magnets, and in our tests on four magnetic dioxides of actinides HSE06 missed the measured gap by 0.3 eV on average."}, "notes": ["HSE06 with spin–orbit coupling isn't set up here for magnets.", "Spin–orbit coupling, which is left out, splits a partly filled f shell, and may change this gap markedly.", "Coordinates of k are in the reciprocal axes of the conventional cell.", "The remaining notes are on the crystal's structure and ground state.", "A partly filled 5f shell has several states in r²SCAN, and a calculation can end in one that is up to 0.1 eV per atom above the lowest, with another gap and another ranking of the magnetic orders.", "The ground state's moments on uranium are the spins alone, without the orbital moments that spin–orbit coupling brings. The real moments on uranium, and their order, may be quite different, or they may vanish.", "r²SCAN puts the filled 5f levels of uranium too high and the empty ones too low, so the real gap may be much wider than r²SCAN's.", "r²SCAN can choose the wrong magnetic order, or give one to a crystal that really has none."], "caution": "Some of these results are doubtful; see the notes after them.", "structure": {"cell": {"a": 4.113, "b": 16.982, "c": 12.635}, "sites": [["Sr", "4a", 0, 0.1034, 0], ["Sr", "4a", 0, 0.1278, 0.3855], ["Mg", "4a", 0, 0.4761, 0.2277], ["U", "4a", 0, 0.2129, 0.6747], ["S", "4a", 0, 0.0574, 0.6357], ["S", "4a", 0, 0.2815, 0.0308], ["S", "4a", 0, 0.3062, 0.3136], ["S", "4a", 0, 0.3703, 0.6866], ["S", "4a", 0, 0.4965, 0.9124]], "relaxed_in": "r²SCAN", "starting_structure": "a calculated one from the Alexandria database"}, "values": {"band_gap_eV": 2.34, "gap_type": "direct", "valence_top_at": "zone-boundary point k = (0, 1, 0)", "conduction_bottom_at": "zone-boundary point k = (0, 1, 0)", "least_direct_gap_eV": 2.34, "band_gap_with_spin_orbit_eV": null}, "ground_state": {"method": "r²SCAN", "program": "dft", "energy_above_hull_meV_per_atom": 40, "band_gap_eV": 0.43, "magnetic_order": "ferromagnetic"}, "notes_on_the_results": {"notes": ["Both edges belong to the majority spin.", "The valence bands are as high at Γ, to within 0.01 eV.", "HSE06's state is the lower of two that were found with the d or f orbitals filled differently, by 1 meV per atom.", "The remaining notes are on the crystal's structure and ground state.", "The gap depends on the magnetic order: on the k-points of the final runs in r²SCAN, an order with opposed spins at +9.0 meV per U has a gap about 0.6 eV wider than the given order's."]}, "run_times": {"this_property": ["HSE06 single point with band energies, 2 runs (18 atoms, 20 k-points, bands at 5 k-points, spin-polarised): 10 to 15 min each on 16 vCPUs.", "PBEsol+U single point, 3 runs (18 atoms, 10 k-points, spin-polarised): 42 s to 3.4 min each on 4 vCPUs (Intel Xeon), summing to 7.0 min.", "PBEsol+U search for the lowest filling of the orbitals (18 atoms, 10 k-points, spin-polarised, light settings): 13 min on 4 vCPUs (Intel Xeon).", "Together these used 8.0 vCPU-hours."]}}